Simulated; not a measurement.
{"formula": "FeSi2", "space_group": "Fm-3m", "property": "lattice thermal conductivity", "of": {"temperature_K": 300}, "method": {"name": "harmonic phonons by finite displacements in r²SCAN", "program": "Our DFT code for the forces and phonopy 4.13 for the interpolation, with our own scripts for the force constants and sums", "known_error": "In our tests of r²SCAN, 11 of 136 crystals with a measured structure had an imaginary mode, and in 7 crystals whose lowest mode was at 20i to 73i cm⁻¹, VASP's lay within 9 cm⁻¹ of it."}, "notes": ["Those differ slightly, which adds to the error of any difference between the runs, and can by itself fail a check.", "Its magnetic state has less symmetry than its space group, as has any distortion that comes with it, which can split modes, and where it makes two kinds of one named point, the softer is listed.", "The electrons are smeared by 0.15 eV, which weakens any anomaly that comes from the Fermi surface.", "The k-points can move a metal's low modes far: in our tests a denser mesh raised one by half in one metal, and made a large imaginary one real in another.", "The spectrum is that of this magnetic state, and weak moments that the real metal lacks could hide an instability.", "The remaining notes are on the crystal's structure and ground state.", "r²SCAN puts the magnetic metals Cr, Fe and Co too low in energy beside many of their compounds, so one that has been made can seem unstable, most of all where that element is among its competing phases.", "r²SCAN can give a metal moments that are too large, or that the real one lacks, and can choose the wrong order."], "caution": "Some of these results are doubtful; see the notes after them.", "structure": {"cell": {"a": 5.37}, "sites": [["Fe", "4a", 0, 0, 0], ["Si", "8c", 0.25, 0.25, 0.25]], "relaxed_in": "r²SCAN", "starting_structure": "a calculated one from the Materials Cloud three-dimensional crystals database, as copied in the data set Massive Atomic Diversity"}, "values": {"conductivity_W_per_m_K": null}, "ground_state": {"method": "r²SCAN", "program": "our DFT code", "energy_above_hull_meV_per_atom": 205, "magnetic_order": "antiferromagnetic"}, "notes_on_the_results": {"notes": ["No conductivity was calculated, since the Boltzmann equation needs every phonon to be real.", "The imaginary modes weren't calculated again with more k-points, although too few can make one where the bands are steep.", "There are imaginary modes at 1 of the 4 wavevectors that were calculated. The lowest calculated mode is 57i cm⁻¹ at L. It has 59% of its kinetic energy on Fe and 41% on Si, and moves the atoms mostly across the wavevector. Fe moves furthest. So in r²SCAN the crystal would distort at 0 K, but that functional can invent such a mode in a magnetic metal. In our test it gave a stable ferromagnet (hcp Co) a mode of about 250i cm⁻¹ in two codes, where PBEsol has a real one at 266 cm⁻¹. The interpolation between the waves goes down to 99i cm⁻¹, which may be its own error.", "The remaining notes are on the crystal's structure and ground state.", "The crystal lies 205 meV per atom above another structure of this formula, a measured one (COD 2106045) in space group Cmce.", "In its magnetic order, a distortion strains the crystal by up to 0.3%, which is averaged out in the structure that is given."]}, "run_times": {"this_property": ["Our DFT code, r²SCAN single point, 13 runs (spin-polarised): from 13 s (6 atoms, 2,048 k-points) to 83 s (12 atoms, 1,024 k-points) on 16 vCPUs (AMD EPYC), summing to 11 min.", "Our DFT code, r²SCAN single point, 2 runs (12 atoms, 1,024 k-points, spin-polarised): 2.8 to 3.5 min each on 16 vCPUs (AMD EPYC).", "phonopy, phonon spectrum and thermal properties from given force constants (3 atoms): 3 s on 4 vCPUs (Intel Xeon).", "phonopy, phonon density of states from given force constants (3 atoms): 1 s on 4 vCPUs (Intel Xeon).", "Together these used 4.6 vCPU-hours."]}}